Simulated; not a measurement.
{"formula": "ZnSnF6", "space_group": "Fm-3m", "property": "electric field gradients and quadrupole couplings", "method": {"name": "r²SCAN", "program": "dft", "known_error": "In our tests on 74 crystals, 83 quadrupole couplings of various elements lay typically 10% from the measured ones, and within 25% four times in five, though small ones can be far off."}, "notes": ["The gradients are for atoms at rest. Vzz is the tensor's principal value of largest size.", "Spin–orbit coupling is left out, which can move the gradients at and beside Sn. In our tests it moved some heavy elements' by next to nothing, and Bi's in Bi₂Se₃ by over half.", "The remaining notes are on the crystal's structure and ground state.", "The gap of a halide in r²SCAN is typically 25 to 35% too narrow, by our tests."], "caution": "The crystal's structure or ground state is in some doubt; see the notes after the results.", "values": {"sites": {"Zn": {"Vzz_1e21_V_per_m2": 0.0}, "Sn": {"Vzz_1e21_V_per_m2": 0.0}, "F": {"Vzz_1e21_V_per_m2": 15.7, "asymmetry": 0.0, "Vzz_axis": "along ⟨100⟩ (along its bonds to Sn and Zn)"}}}, "structure": {"cell": {"a": 7.951}, "sites": [["Zn", "4a", 0, 0, 0], ["Sn", "4b", 0.5, 0.5, 0.5], ["F", "24e", 0.2526, 0, 0]], "relaxed_in": "r²SCAN", "starting_structure": "a calculated one from the Open Quantum Materials Database"}, "ground_state": {"method": "r²SCAN", "program": "dft", "energy_above_hull_meV_per_atom": 22, "magnetic_order": "none"}, "notes_on_the_results": {"notes": ["Among the atoms of F, Vzz lies along 3 different directions.", "By Löwdin's projections, F's p orbital along the axis of Vzz holds 1.77 electrons, and the two across it 1.96 each on average. These counts move charge from anions to cations, so they compare only between sites with like neighbours, and to about 0.03 electron. In our tests an imbalance of under 0.2 electron followed the gradient poorly.", "The remaining notes are on the crystal's structure and ground state.", "The crystal lies 22 meV per atom above another structure of this formula, one from the Materials Project in space group R-3."]}, "run_times": {"this_property": ["r²SCAN single point with electric field gradients (8 atoms, 7×7×7 k-mesh): 5 s on 4 vCPUs (AMD EPYC).", "r²SCAN single point (8 atoms, 7×7×7 k-mesh): 5 s on 4 vCPUs (AMD EPYC).", "Together these used 40 vCPU-seconds."]}}